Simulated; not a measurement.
{"formula": "TaSe2", "space_group": "R-3m", "property": "band gap", "method": {"name": "HSE06, without phonons or spin–orbit coupling", "program": "dft", "known_error": "In our tests HSE06 closed several narrow gaps, of up to 0.3 eV, and an optical one of 0.75 eV. A zero can also be false where the real crystal has a lower symmetry."}, "notes": ["The calculation keeps the crystal's symmetry, so it could miss a gap that needs orbitals or charges to order, or atoms to pair.", "The remaining notes are on the crystal's structure and ground state.", "A crystal with this formula and space group has been made, but this one began from another, predicted structure, and needn't have the same arrangement of atoms."], "values": {"band_gap_eV": 0.0, "band_gap_with_spin_orbit_eV": null}, "measured": ["Measured on Se2Ta (phase not stated): band gap 0 eV (a metal, no gap).", "Measured on TaSe2 (P63/mmc): band gap 0 eV (a metal, no gap)."], "structure": {"cell": {"a": 3.482, "c": 38.211}, "sites": [["Ta", "6c", 0, 0, 0.0824], ["Se", "6c", 0, 0, 0.2081], ["Se", "6c", 0, 0, 0.3729]], "relaxed_in": "r²SCAN+rVV10", "starting_structure": "a calculated one from the Alexandria database"}, "ground_state": {"method": "r²SCAN+rVV10", "program": "dft", "energy_above_hull_meV_per_atom": 31, "band_gap_eV": 0.0, "band_gap_with_spin_orbit_eV": 0.0, "magnetic_order": "none"}, "notes_on_the_results": {"notes": ["HSE06 with spin–orbit coupling wasn't run, since so plain a metal would have no gap with it either.", "The remaining notes are on the crystal's structure and ground state.", "The crystal lies 31 meV per atom above another structure of this formula, a measured one (COD 2310532) in space group P6_3/mmc."]}, "run_times": {"this_property": ["HSE06 single point with band energies (6 atoms, 128 k-points, bands at 5 k-points): 20 s on 16 vCPUs (AMD EPYC).", "HSE06 single point (6 atoms, 128 k-points): 24 s on 16 vCPUs (Intel Xeon).", "Together these used 12 vCPU-minutes."]}}